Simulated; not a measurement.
{"formula": "KCu7S4", "space_group": "P1", "property": "Bader charges", "method": {"name": "r²SCAN, with Bader's analysis of the density", "program": "our DFT code", "known_error": "In our tests on over 100 crystals, our DFT code's and VASP's mean charges of an element differed by 0.01 e in the median, and by about 0.3 e at most, in perchlorates, where our DFT code's match a calculation with all the electrons."}, "notes": ["Sites are numbered by element in the order of the structure's list, and are given only where an element's atoms differ by 0.05 e or more.", "A Bader charge is not an oxidation state: in a salt it's usually smaller, and in an alloy it also counts how the atoms share the space.", "Our own script averages the atoms' charges, and gives any maximum of the density on a bond between two like atoms of a non-metal or metalloid to those atoms.", "The remaining notes are on the crystal's structure and ground state.", "r²SCAN puts Cu's and Ag's filled d levels too high, so such a compound's gap is typically 0.6 to 1.1 eV too narrow, and can close."], "values": {"mean_charges_e": {"K": 0.83, "Cu": 0.4, "S": -0.9}, "charges_of_unlike_sites_e": {"Cu1": 0.4, "Cu2": 0.46, "Cu3": 0.33, "Cu4": 0.39, "Cu5": 0.39, "Cu6": 0.39, "Cu7": 0.41, "S1": -0.93, "S2": -0.87, "S3": -0.92, "S4": -0.88}, "mean_basin_volumes_Å3": {"K": 19.9, "Cu": 12.6, "S": 21.8}}, "structure": {"cell": {"a": 3.857, "b": 7.337, "c": 7.327, "alpha": 85.09, "beta": 75.29, "gamma": 76.65}, "sites": [["K", "1a", 0, 0, 0], ["Cu", "1a", 0.3147, 0.4423, 0.0702], ["Cu", "1a", 0.2604, 0.928, 0.4939], ["Cu", "1a", 0.4451, 0.5897, 0.6234], ["Cu", "1a", 0.7191, 0.3784, 0.3155], ["Cu", "1a", 0.8452, 0.5816, 0.8636], ["Cu", "1a", 1.0092, 0.6569, 0.3751], ["Cu", "1a", 0.9993, 0.3208, 0.6039], ["S", "1a", 0.2808, 0.1945, 0.319], ["S", "1a", 0.4023, 0.321, 0.7891], ["S", "1a", 0.5675, 0.6652, 0.172], ["S", "1a", 0.7419, 0.8253, 0.6443]], "relaxed_in": "r²SCAN", "starting_structure": "a calculated one from the Materials Project"}, "ground_state": {"method": "r²SCAN", "program": "our DFT code", "energy_above_hull_meV_per_atom": 27, "magnetic_order": "none"}, "run_times": {"this_property": ["Our DFT code, r²SCAN single point with Bader charges (12 atoms, 240 k-points): 62 s on 16 vCPUs (Intel Xeon)."]}}